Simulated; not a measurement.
{"formula": "Na4ZnU3N8", "space_group": "R-3m", "property": "electric field gradients and quadrupole couplings", "method": {"name": "r²SCAN", "program": "dft", "known_error": "In our tests on 74 crystals, 83 quadrupole couplings of various elements lay typically 10% from the measured ones, and within 25% four times in five, though small ones can be far off."}, "notes": ["The gradients are for atoms at rest. Vzz is the tensor's principal value of largest size. A coupling is the size of eQVzz/h, for the isotope's tabulated quadrupole moment Q (Stone, IAEA, INDC(NDS)-0833, 2021). A site's number counts its element's sites in the structure's order. The gradients are calculated with harder PAW data than usual, which can change the gradients at elements other than U by about a tenth.", "Spin–orbit coupling is left out, which can move the gradients at and beside U. In our tests it moved some heavy elements' by next to nothing, and Bi's in Bi₂Se₃ by over half.", "The remaining notes are on the crystal's structure and ground state.", "One of its competing phases is an azide, and r²SCAN makes azides too stable beside N₂. So an azide can seem stable though the real one would release energy by giving off N₂.", "In our tests against measurement, r²SCAN bound U₂N₃ too strongly, by 0.12 to 0.15 eV per atom, though it had UN's formation energy right.", "The gap in r²SCAN is typically 20 to 30% too narrow, by our tests.", "With spin–orbit coupling a gap in r²SCAN is usually too narrow, so it needn't be nearer the real one than the gap without."], "caution": "Some of these results are doubtful; see the notes after them.", "structure": {"cell": {"a": 6.828, "c": 16.723}, "sites": [["Na", "3a", 0, 0, 0], ["Na", "9e", 0.5, 0, 0], ["Zn", "3b", 0, 0, 0.5], ["U", "9d", 0.5, 0, 0.5], ["N", "6c", 0, 0, 0.2298], ["N", "18h", 0.1537, 0.8463, 0.1043]], "relaxed_in": "r²SCAN", "starting_structure": "a calculated one from the Alexandria database"}, "values": {"sites": {"Na1": {"Vzz_1e21_V_per_m2": -0.98, "asymmetry": 0.0, "isotope": "23Na", "quadrupole_coupling_size_MHz": 2.47, "highest_NQR_line_MHz": 1.24}, "Na2": {"Vzz_1e21_V_per_m2": -0.69, "asymmetry": 0.31, "isotope": "23Na", "quadrupole_coupling_size_MHz": 1.73, "highest_NQR_line_MHz": 0.881}, "Zn": {"Vzz_1e21_V_per_m2": 3.62, "asymmetry": 0.0, "isotope": "67Zn", "quadrupole_coupling_size_MHz": 10.7, "highest_NQR_line_MHz": 3.21}, "U": {"Vzz_1e21_V_per_m2": 71.5, "asymmetry": 0.84, "Vzz_axis": "at 64° to its shortest bond (to N)"}, "N1": {"Vzz_1e21_V_per_m2": 1.36, "asymmetry": 0.0, "isotope": "14N", "quadrupole_coupling_size_MHz": 0.671, "highest_NQR_line_MHz": 0.503}, "N2": {"Vzz_1e21_V_per_m2": -1.6, "asymmetry": 0.05, "isotope": "14N", "quadrupole_coupling_size_MHz": 0.792, "highest_NQR_line_MHz": 0.605}}}, "ground_state": {"method": "r²SCAN", "program": "dft", "energy_above_hull_meV_per_atom": 30, "magnetic_order": "none"}, "notes_on_the_results": {"notes": ["Where the asymmetry is near 1, Vzz's sign and axis say little."]}, "run_times": {"this_property": ["r²SCAN single point with electric field gradients (16 atoms, 6×6×6 k-mesh, 800 eV cutoff): 2.1 min on 4 vCPUs (Intel Xeon)."]}}